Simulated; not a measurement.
{"formula": "Cs3ThU3Se8", "space_group": "R-3m", "property": "band gap", "method": {"name": "HSE06, without phonons or spin–orbit coupling", "program": "dft", "known_error": "We have no test on such magnets, and in our tests on four magnetic dioxides of actinides HSE06 missed the measured gap by 0.3 eV on average."}, "notes": ["Whether the gap is direct is judged in the zone of the magnetic cell, which is twice as large as the crystal's primitive cell and folds its bands.", "HSE06 with spin–orbit coupling isn't set up here for magnets.", "Spin–orbit coupling, which is left out, splits a partly filled f shell, and may change this gap markedly.", "The remaining notes are on the crystal's structure and ground state.", "A partly filled 5f shell has several states in r²SCAN, and a calculation can end in one that is up to 0.1 eV per atom above the lowest, with another gap and another ranking of the magnetic orders.", "The ground state's moments on uranium are the spins alone, without the orbital moments that spin–orbit coupling brings. The real moments on uranium, and their order, may be quite different, or they may vanish.", "r²SCAN puts the filled 5f levels of uranium too high and the empty ones too low, which can close a gap.", "r²SCAN+rVV10 can give a metal moments that are too large, or that the real one lacks, and can choose the wrong order."], "caution": "The crystal's structure or ground state is in some doubt; see the notes after the results.", "structure": {"cell": {"a": 8.581, "c": 25.374}, "sites": [["Cs", "9d", 0.5, 0, 0.5], ["Th", "3a", 0, 0, 0], ["U", "9e", 0.5, 0, 0], ["Se", "6c", 0, 0, 0.2703], ["Se", "18h", 0.168, 0.832, 0.6037]], "relaxed_in": "r²SCAN+rVV10", "starting_structure": "a calculated one from the Alexandria database"}, "values": {"band_gap_eV": 0.82, "gap_type": "indirect, but nearly direct", "least_direct_gap_eV": 0.84, "band_gap_with_spin_orbit_eV": null}, "ground_state": {"method": "r²SCAN+rVV10", "program": "dft", "energy_above_hull_meV_per_atom": 16, "band_gap_eV": 0.0, "band_gap_with_spin_orbit_eV": 0.0, "magnetic_order": "antiferromagnetic"}, "notes_on_the_results": {"notes": ["The structure was relaxed as a metal's, since r²SCAN+rVV10 leaves it no gap.", "The remaining notes are on the crystal's structure and ground state.", "In its magnetic order, a distortion shifts atoms by up to 0.01 Å, which is averaged out in the structure that is given.", "The ground state's bands, in r²SCAN+rVV10, touch or overlap only slightly, and that functional can close a real gap.", "Spin–orbit coupling takes the ground state's density of states at the Fermi level from 0.04 to 0.09 per eV per atom."]}, "run_times": {"this_property": ["HSE06 single point with band energies, with its SCF unconverged, 2 runs (30 atoms, 4 k-points, bands at 2 k-points, spin-polarised): 2.9 to 4.1 min each on 32 vCPUs (Intel Xeon).", "PBEsol+U single point, 2 runs (30 atoms, 4 k-points, spin-polarised): 83 s to 4.2 min each on 4 vCPUs (Intel Xeon).", "PBEsol+U search for the lowest filling of the orbitals (30 atoms, 4 k-points, spin-polarised, light settings): 2.9 min on 16 vCPUs (Intel Xeon).", "HSE06 single point with band energies, 2 runs (30 atoms, 4 k-points, spin-polarised): 14 min (bands at 2 k-points) and 18 min (bands at 7 k-points) on 32 vCPUs (Intel Xeon).", "Together these used 22 vCPU-hours."]}}